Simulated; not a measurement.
{"formula": "Ba2TiSi2O8", "space_group": "P4bm", "property": "point defect", "of": {"defect": "Al on Si's site"}, "method": {"name": "HSE06 supercell at one k-point, with the atoms held where r²SCAN left them after a search in PBEsol, and corrected for its size", "program": "VASP 6.6.1, with our DFT code for the band gap and the permittivities, and pydefect 0.10.1 for the correction"}, "notes": ["Charges from +1 to −1 were calculated, in a supercell of 52 atoms whose images lie 10.0 Å apart. There, at one mean-value k-point, away from Γ, VASP relaxed twelve defect structures with PBEsol, and then, with r²SCAN, the best at each charge that the defect held. A relaxation stops, often at its first step in the second functional, once it is predicted to gain under 4 meV more in the first or 8 meV in the second, and that gain is counted. One that runs out of steps may have up to 50 meV left. The size correction (after Kumagai and Oba) uses a static permittivity of 8.1 to 16.4 by axis.", "This Al has no valence electron left to give once the defect's charge is −1, so at +1 the further holes are on the host's atoms. Only the nearest neighbours are listed, so longer bonds may be left out.", "In such a compound of Ti, HSE06's gap may be too wide as well as too narrow, and the levels' depths err with it.", "The remaining notes are on the crystal's structure and ground state.", "In a wide-gap oxide of Ti, V, Nb, Ta, Mo or W, the gap in r²SCAN is typically 0 to 15% below the measured edge of absorption, by our tests."], "caution": "Some of these results are doubtful; see the notes after them.", "structure": {"cell": {"a": 8.552, "c": 5.214}, "sites": [["Ba", "4c", 0.1731, 0.6731, 0], ["Ti", "2a", 0, 0, 0.4596], ["Si", "4c", 0.3719, 0.8719, 0.4831], ["O", "2a", 0, 0, 0.7833], ["O", "2b", 0.5, 0, 0.3673], ["O", "4c", 0.3736, 0.8736, 0.7884], ["O", "8d", 0.0772, 0.2073, 0.3518]], "relaxed_in": "r²SCAN", "starting_structure": "a measured one from the Crystallography Open Database"}, "values": {"host_band_gap_eV": 5.85, "stable_charges": [1, -1], "transition_levels": [{"charges": "+1/-1", "above_valence_band_eV": 1.23, "below_conduction_band_eV": 4.62}]}, "ground_state": {"method": "r²SCAN", "program": "our DFT code", "energy_above_hull_meV_per_atom": 0, "magnetic_order": "none"}, "notes_on_the_results": {"notes": ["VASP then ran HSE06 on three of the defect's structures and on the perfect cell, with the atoms held. Those are the states that were stable in r²SCAN or might become so, and the hybrid hasn't tested any other charge. The valence-band top is the perfect cell's highest level, moved by r²SCAN's step from its k-point to the true top, and the gap of 5.8 eV is HSE06's by our DFT code.", "As the Fermi level rises through the gap, the defect's charge goes from +1 to −1. (+1/−1) lies 1.23 eV above the valence-band top and 4.62 eV below the conduction-band bottom. It takes more than one electron at once (negative U), and there the charge 0 lies 0.11 eV higher.", "Counting from the valence-band top, the study from r²SCAN's energies, in the same gap, has (+1/0) at 1.07 eV; (0/−1) at 1.24 eV.", "At a charge of −1, it has 4 O at 1.71 to 1.76 Å, where Si had 4 O at 1.59 to 1.66 Å. At a charge of +1, it has 4 O at 1.68 to 1.79 Å, where Si had 4 O at 1.59 to 1.66 Å, and one O atom has moved 1.3 Å off its site, and two O have formed a bond of 1.57 Å.", "At a charge of +1, HSE06 leaves a force of 0.8 eV/Å, net of any in the perfect cell, on an atom, so that state might gain up to some tenths of an eV by relaxing."], "on_the_method": {"known_error": "Only two deep acceptors' levels were checked, which were 0.06 and 0.13 eV deeper than measured."}}, "run_times": {"this_property": ["Our DFT code, r²SCAN single point (26 atoms, 24 k-points): 9 s on 4 vCPUs (Intel Xeon 6975P-C).", "Our DFT code, HSE06 single point with band energies (26 atoms, 16 k-points, bands at 5 k-points): 2.0 min on 16 vCPUs (AMD EPYC).", "Our DFT code, r²SCAN single point with band energies (26 atoms, 54 k-points, bands at 4 k-points): 25 s on 4 vCPUs (Intel Xeon 6975P-C).", "Our DFT code, r²SCAN DFPT Γ-point phonons, permittivity and Born charges with their ground state (26 atoms, 24 k-points, further k-points of its own for the field's response): 98 s on 16 vCPUs (AMD EPYC).", "pydefect, finite-size charge corrections, 13 runs: 1 to 3 s each on 4 vCPUs, summing to 27 s.", "Its runs, timed or not, include those on the perfect crystal, and the semilocal search for the defect's structures."]}}